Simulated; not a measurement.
{"formula": "Y3Ag4Ga4", "space_group": "Immm", "property": "relaxed structure and formation energy", "method": {"name": "r²SCAN", "program": "dft", "known_error": "On alloys and other crystals with few anions or none in our tests, it missed measured formation enthalpies by 0.05 eV per atom and volumes by 1.5% on average. Its competing phases and elements may have used any of our builds. Put on one zero, their energies agreed within 0.13 meV per atom in nine of ten, but about one magnetic run in fifty ended in another state."}, "notes": ["A learned potential took the relaxation's first steps, and DFT finished it. No distortion of lower symmetry was looked for, except any that an order of spins or orbitals brings, so the crystal may be unstable against one.", "The hull is built from a list of measured and predicted phases of these elements, in the same method. Most of those were relaxed by a learned potential and then loosely by DFT, which in a few left the potential's cell as it was.", "In our tests the cohesive energies of 22 transition metals missed by 0.4 eV per atom on average, and a compound carries its elements' errors in proportion.", "The states at the Fermi level are averaged over about 0.1 eV.", "A label such as Y1 counts that element's sites, in the structure's order.", "The formation energy is relative to hcp Y (ferromagnetic in r²SCAN, unlike the real metal; the moments lower that metal by about 40 meV per Y atom), fcc Ag and α-Ga.", "Our list of phases has no other structure of this formula, so none was compared."], "structure": {"cell": {"a": 3.573, "b": 4.519, "c": 27.629}, "sites": [["Y", "2a", 0, 0, 0], ["Y", "4j", 0.5, 0, 0.3573], ["Ag", "4i", 0, 0, 0.2603], ["Ag", "4j", 0.5, 0, 0.0929], ["Ga", "4i", 0, 0, 0.4534], ["Ga", "4j", 0.5, 0, 0.1866]], "relaxed_in": "r²SCAN", "before_relaxation": {"source": "a calculated one from the Alexandria database", "space_group": "Immm", "cell": {"a": 3.553, "b": 4.577, "c": 27.938}, "sites": [["Y", "2a", 0, 0, 0], ["Y", "4j", 0.5, 0, 0.3572], ["Ag", "4i", 0, 0, 0.261], ["Ag", "4j", 0.5, 0, 0.0927], ["Ga", "4i", 0, 0, 0.4535], ["Ga", "4j", 0.5, 0, 0.1862]]}}, "values": {"formation_energy_eV_per_atom": -0.48, "energy_above_hull_meV_per_atom": 44, "cohesive_energy_eV_per_atom": 3.68, "band_gap_eV": 0.0, "states_at_fermi_level_per_eV_per_atom": 0.44, "unenhanced_sommerfeld_coefficient_mJ_per_K2_per_mol_of_atoms": 1.03, "density_g_per_cm3": 7.27, "volume_Å3_per_atom": 20.28, "magnetic_order": "none", "dimensions_of_bonding": 3, "is_polar": false, "nearest_neighbours_Å": {"Ga–Ga": 2.57, "Ag–Ga": 2.59, "Y–Ga": 3.12, "Y–Ag": 3.13}, "neighbours": {"Y1": "4 Ag at 3.13 Å, 8 Ga at 3.16 Å and 2 Y at 3.57 Å", "Y2": "6 Ga (4 at 3.12 and 2 at 3.20 Å), 6 Ag (4 at 3.19 and 2 at 3.22 Å) and 2 Y at 3.57 Å", "Ag1": "4 Ga (2 at 2.69 and 2 at 2.71 Å), 4 Ag at 2.94 Å and 2 Y at 3.22 Å", "Ag2": "3 Ga (1 at 2.59 and 2 at 2.60 Å) and 6 Y (2 at 3.13 and 4 at 3.19 Å)", "Ga1": "1 Ga at 2.57 Å, 2 Ag at 2.60 Å and 6 Y (4 at 3.16 and 2 at 3.20 Å)", "Ga2": "5 Ag (1 at 2.59, 2 at 2.69 and 2 at 2.71 Å) and 4 Y at 3.12 Å"}, "lowest_mixture_of_other_formulas": [{"formula": "YAgGa", "space_group": "Imm2", "share_of_atoms": 0.545, "formation_energy_eV_per_atom": -0.573, "structure_is_by_analogy": true}, {"formula": "YGa2", "space_group": "P6/mmm", "share_of_atoms": 0.273, "formation_energy_eV_per_atom": -0.773, "structure_is_from": "the Materials Project"}, {"formula": "Ag", "share_of_atoms": 0.182}], "energy_above_that_mixture_meV_per_atom": 44}, "notes_on_the_results": {"notes": ["No lower state came from starting with parallel or opposed spins."]}, "run_times": {"relaxation_and_ground_state": ["The learned potential PET-MAD, first guess at the structure, which DFT may not use (11 atoms): 9 s on 4 vCPUs (AMD EPYC).", "r²SCAN single point, 8 runs (11 atoms): from 11 s (144 k-points, light settings) to 28 s (392 k-points) on 4 vCPUs (AMD EPYC), summing to 2.3 min.", "r²SCAN single point, 5 runs (22 atoms, spin-polarised, light settings): from 22 s to 36 s (both of those: 100 k-points) on 16 vCPUs (AMD EPYC), summing to 2.3 min.", "r²SCAN relaxation (11 atoms, 200 k-points, 6 steps): 15 s on 16 vCPUs (AMD EPYC).", "r²SCAN single point with band energies (11 atoms, 240 k-points, bands at 174 k-points): 15 s on 16 vCPUs (AMD EPYC).", "Together these used 54 vCPU-minutes."]}}